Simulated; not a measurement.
{"formula": "CaSiB", "space_group": "P-6m2", "property": "relaxed structure and formation energy", "method": {"name": "r²SCAN", "program": "dft", "known_error": "On alloys and other crystals with few anions or none in our tests, it missed measured formation enthalpies by 0.05 eV per atom and volumes by 1.5% on average. Its competing phases and elements may have used any of our builds. Put on one zero, their energies agreed within 0.13 meV per atom in nine of ten, but about one magnetic run in fifty ended in another state."}, "notes": ["A learned potential took the relaxation's first steps, and DFT finished it. No distortion of lower symmetry was looked for, except any that an order of spins or orbitals brings, so the crystal may be unstable against one.", "The hull is built from a list of measured and predicted phases of these elements, in the same method. Most of those were relaxed by a learned potential and then loosely by DFT, which in a few left the potential's cell as it was.", "The states at the Fermi level are averaged over about 0.1 eV.", "Our list of phases has no other structure of this formula, so none was compared."], "values": {"formation_energy_eV_per_atom": -0.431, "energy_above_hull_meV_per_atom": 97, "cohesive_energy_eV_per_atom": 4.75, "band_gap_eV": 0.0, "states_at_fermi_level_per_eV_per_atom": 0.31, "unenhanced_sommerfeld_coefficient_mJ_per_K2_per_mol_of_atoms": 0.73, "density_g_per_cm3": 2.75, "volume_Å3_per_atom": 15.87, "magnetic_order": "none", "dimensions_of_bonding": 3, "is_polar": false, "nearest_neighbours_Å": {"Si–B": 2.05, "Ca–B": 2.99}, "neighbours": {"Ca": "6 B at 2.99 Å, 6 Si at 2.99 Å and 6 Ca at 3.55 Å [distorted CaB₆ trigonal prism]", "Si": "3 B at 2.05 Å and 6 Ca at 2.99 Å [SiB₃ trigonal plane]", "B": "3 Si at 2.05 Å and 6 Ca at 2.99 Å [BSi₃Ca₆ tricapped trigonal prism]"}, "shortest_distances_of_other_pairs_Å": {"Si–Si": 3.55}, "lowest_mixture_of_other_formulas": [{"formula": "CaB6", "space_group": "Pm-3m", "share_of_atoms": 0.389, "formation_energy_eV_per_atom": -0.477, "structure_is_from": "the Materials Project"}, {"formula": "Ca3Si4", "space_group": "P6_3/m", "share_of_atoms": 0.389, "formation_energy_eV_per_atom": -0.534, "structure_is_from": "the Materials Project"}, {"formula": "CaSi", "space_group": "Cmcm", "share_of_atoms": 0.222, "formation_energy_eV_per_atom": -0.609, "structure_is_from": "the Materials Project"}], "energy_above_that_mixture_meV_per_atom": 97}, "structure": {"cell": {"a": 3.55, "c": 4.364}, "sites": [["Ca", "1a", 0, 0, 0], ["Si", "1d", "1/3", "2/3", 0.5], ["B", "1f", "2/3", "1/3", 0.5]], "relaxed_in": "r²SCAN", "before_relaxation": {"source": "a calculated one from the Alexandria database", "space_group": "P-6m2", "cell": {"a": 3.553, "c": 4.377}, "sites": [["Ca", "1a", 0, 0, 0], ["Si", "1d", "1/3", "2/3", 0.5], ["B", "1f", "2/3", "1/3", 0.5]]}}, "notes_on_the_results": {"notes": ["The formation energy is relative to fcc Ca, diamond Si and α-rhombohedral B.", "No moments survive from a start with parallel spins."]}, "run_times": {"relaxation_and_ground_state": ["The learned potential PET-MAD, first guess at the structure, which DFT may not use (3 atoms): 11 s on 4 vCPUs (Intel Xeon).", "r²SCAN single point, 3 runs (3 atoms): from 3 s (294 k-points, spin-polarised) to 5 s (800 k-points, spin-polarised, light settings) on 4 vCPUs, summing to 12 s.", "r²SCAN relaxation (3 atoms, 1,089 k-points, 5 steps): 11 s on 4 vCPUs (Intel Xeon).", "r²SCAN relaxation (3 atoms, 5,415 k-points, 4 steps): 9 s on 16 vCPUs (Intel Xeon).", "r²SCAN single point with band energies (3 atoms, 1,089 k-points, bands at 344 k-points): 7 s on 4 vCPUs (Intel Xeon).", "Together these used 5.1 vCPU-minutes."]}}